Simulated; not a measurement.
{"formula": "C16H14Br2N2", "space_group": "P2_1/c", "property": "refractive index and optical absorption", "method": {"name": "r²SCAN+rVV10 by independent particles, moved to HSE06's gap, without excitons, local fields, phonons or spin–orbit coupling", "program": "dft", "known_error": "In our tests on three crystals of molecules or rare-gas atoms the refractive index was 6 to 9% too high, partly because their relaxed cells are denser than the measured ones."}, "notes": ["Local fields, which are strong in a molecule or a molecular ion, would lower the index most along its bonds, and can halve the birefringence.", "The onsets rest on HSE06's gap, which is too narrow in such crystals, and leave out excitons, which lower a real edge and so take back much of that error, or reverse it. In our two tests, that gap lay 0.3 and 0.4 eV above the measured edge of absorption.", "The remaining notes are on the crystal's structure and ground state.", "In a crystal of molecules, the gap in r²SCAN+rVV10 was typically 35 to 45% narrower than by G₀W₀ in our tests."], "structure": {"cell": {"a": 13.656, "b": 7.329, "c": 7.119, "beta": 96.64}, "sites": [["C", "4e", 0.0265, 0.0804, 0.4602], ["C", "4e", 0.1612, 0.0689, 0.2898], ["C", "4e", 0.1709, 0.5435, 0.4587], ["C", "4e", 0.2152, 0.0338, 0.1276], ["C", "4e", 0.2259, 0.5757, 0.3101], ["C", "4e", 0.3143, 0.0849, 0.1411], ["C", "4e", 0.3248, 0.5255, 0.3294], ["C", "4e", 0.3694, 0.0583, 0.9918], ["H", "4e", 0.0275, 0.6875, 0.0843], ["H", "4e", 0.0797, 0.1395, 0.5712], ["H", "4e", 0.0928, 0.5754, 0.4433], ["H", "4e", 0.2039, 0.1388, 0.4094], ["H", "4e", 0.193, 0.6392, 0.1806], ["H", "4e", 0.3486, 0.1471, 0.2703], ["H", "4e", 0.4454, 0.1024, 1.0024], ["N", "4e", 0.0713, 0.026, 0.2942], ["Br", "4e", 0.4016, 0.5724, 0.1284]], "relaxed_in": "r²SCAN+rVV10", "starting_structure": "a measured one from the Crystallography Open Database"}, "values": {"refractive_index_at_long_wavelengths": 1.86, "electronic_permittivity": 3.47, "refractive_index_at_589_nm": 1.93, "refractive_index_at_589_nm_by_polarisation": {"along b": 1.64, "at 45° from c": 1.83, "at 38° from a": 2.27}, "birefringence_at_long_wavelengths": 0.527, "birefringence_at_589_nm": 0.624, "abbe_number": 16, "onset_of_direct_absorption_at_1_per_μm_eV": 4.11, "onset_above_band_gap_eV": 0.06, "onset_of_direct_absorption_at_10_per_μm_eV": 4.25, "direct_absorption_at_589_nm_per_μm": 0, "efficiency_of_an_ideal_solar_cell_0.5_μm_thick_by_direct_absorption_percent": 0.0}, "ground_state": {"method": "r²SCAN+rVV10", "program": "dft", "energy_above_hull_meV_per_atom": 291, "magnetic_order": "none"}, "notes_on_the_results": {"notes": ["Every transition is moved up by 0.79 eV, which makes the least direct gap 4.06 eV, as in HSE06. That is also its band gap, to within 0.02 eV.", "The transition across r²SCAN+rVV10's least direct gap, at Γ, is weak: its Kane energy 2|p|²/m is 0.03 eV, as a mean over polarisations. The first transition at that point whose mean Kane energy is 1 eV or more lies 0.14 eV higher.", "Some polarisation reaches 1 per μm at 4.08 eV, and at 4.29 eV all of them do, a spread of 0.21 eV. The first polarisation lies along b and the last at 36° from a, 90° apart.", "Up to 11 eV, the mean ε₂, smoothed by 0.1 eV, has 6 peaks, of which the lowest in energy and the most prominent are 8.2 at 4.5 eV, 4.5 at 5.3 eV, 3.1 at 6.2 eV and 2.3 at 7.7 eV."]}, "run_times": {"this_property": ["HSE06 single point with band energies (68 atoms, 8 k-points, bands at 5 k-points): 24 s on 32 vCPUs (AMD EPYC).", "r²SCAN+rVV10 single point with independent-particle optics (68 atoms, 24 k-points, 270 bands, k·p interpolation between the k-points): 40 s on 16 vCPUs (AMD EPYC).", "r²SCAN+rVV10 single point with independent-particle optics (68 atoms, 24 k-points, 1 k-point for the optics, 96 empty bands): 37 s on 16 vCPUs (AMD EPYC).", "Together these used 33 vCPU-minutes."]}}